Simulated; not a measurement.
{"formula": "Yb3Ga4Ge6", "space_group": "C2/m", "property": "Bader charges", "method": {"name": "r²SCAN, with Bader's analysis of the density", "program": "our DFT code", "known_error": "In our tests on over 100 crystals, our DFT code's and VASP's mean charges of an element differed by 0.01 e in the median, and by about 0.3 e at most, in perchlorates, where our DFT code's match a calculation with all the electrons."}, "notes": ["Sites are numbered by element in the order of the structure's list, and are given only where an element's atoms differ by 0.05 e or more.", "A Bader charge is not an oxidation state: in a salt it's usually smaller, and in an alloy it also counts how the atoms share the space.", "Our own script averages the atoms' charges, and gives any maximum of the density on a bond between two like atoms of a non-metal or metalloid to those atoms.", "Electrons between the atoms, as in an electride, count as an atom's unless the density has a maximum there.", "The values leave out spin–orbit coupling.", "The remaining notes are on the crystal's structure and ground state.", "r²SCAN binds trivalent Yb too weakly, by about 0.6 eV for each Yb atom beyond its usual error, and divalent YbCl₂ by 0.4, in our tests against measurement. It also puts Yb's filled 4f levels too high, which narrows the gap of a compound of divalent Yb or closes it."], "caution": "The crystal's structure or ground state is in some doubt; see the notes after the results.", "structure": {"cell": {"a": 23.854, "b": 4.226, "c": 10.701, "beta": 91.12}, "sites": [["Yb", "4i", 0.0229, 0, 0.3392], ["Yb", "4i", 0.1431, 0, 0.6042], ["Yb", "4i", 0.3239, 0, 0.9545], ["Ga", "4i", 0.077, 0, 0.0877], ["Ga", "4i", 0.2582, 0, 0.24], ["Ga", "4i", 0.3621, 0, 0.6191], ["Ga", "4i", 0.4332, 0, 0.2289], ["Ge", "4i", 0.1059, 0, 0.8661], ["Ge", "4i", 0.152, 0, 0.2598], ["Ge", "4i", 0.2095, 0, 0.8589], ["Ge", "4i", 0.2745, 0, 0.4713], ["Ge", "4i", 0.4463, 0, 0.4658], ["Ge", "4i", 0.477, 0, 0.894]], "relaxed_in": "r²SCAN", "starting_structure": "a calculated one from the Materials Project"}, "values": {"mean_charges_e": {"Yb": 1.4, "Ga": 0.08, "Ge": -0.75}, "charges_of_unlike_sites_e": {"Ga1": 0.02, "Ga2": 0.23, "Ga3": 0.06, "Ga4": 0.01, "Ge1": -0.57, "Ge2": -0.78, "Ge3": -0.99, "Ge4": -0.52, "Ge5": -1.18, "Ge6": -0.48}, "mean_basin_volumes_Å3": {"Yb": 17.2, "Ga": 18.6, "Ge": 24.0}}, "ground_state": {"method": "r²SCAN", "program": "our DFT code", "energy_above_hull_meV_per_atom": 11, "magnetic_order": "none"}, "notes_on_the_results": {"notes": ["The remaining notes are on the crystal's structure and ground state.", "Spin–orbit coupling takes the ground state's density of states at the Fermi level from 0.24 to 0.97 per eV per atom. So large a change may come from a sharp peak, and is then unreliable."]}, "run_times": {"this_property": ["Our DFT code, r²SCAN single point with Bader charges (26 atoms, 192 k-points): 4.0 min on 16 vCPUs (Intel Xeon)."]}}